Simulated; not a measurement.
{"formula": "Dy2O3", "space_group": "P-3m1", "property": "relaxed structure and formation energy", "method": {"name": "r²SCAN", "program": "our DFT code", "known_error": "On compounds of trivalent lanthanides with 4f in the core in our tests, it missed measured volumes by 1.5% and five formation enthalpies by 0.1 eV per atom on average. Its competing phases and elements may have used one too. Put on one zero, their energies agreed within 0.13 meV per atom in nine of ten, but about one magnetic run in fifty ended in another state."}, "notes": ["A learned potential took the relaxation's first steps, and DFT finished it. No distortion of lower symmetry was looked for, except any that an order of spins or orbitals brings, so the crystal may be unstable against one.", "The hull is built from a list of measured and predicted phases of these elements, in the same method. Most of those were relaxed by a learned potential and then loosely by DFT, which in a few left the potential's cell as it was.", "A label such as O1 counts that element's sites, in the structure's order.", "The relaxed crystal is itself among the listed phases, one from the Materials Project.", "Dy is calculated as trivalent, with its 4f electrons held in the core, so their moment and levels are left out. Its PAW file is pslibrary's, regenerated with an added f projector that was set by agreement with VASP.", "The gap in r²SCAN is usually too narrow, but the 4f levels that are left out, above all Pr's and Tb's, can really lie inside a wide gap, and make the real one narrower still."], "structure": {"cell": {"a": 3.656, "c": 5.808}, "sites": [["Dy", "2d", "1/3", "2/3", 0.2491], ["O", "1a", 0, 0, 0], ["O", "2d", "1/3", "2/3", 0.6459]], "relaxed_in": "r²SCAN", "before_relaxation": {"source": "a calculated one from the Open Quantum Materials Database", "space_group": "P-3m1", "cell": {"a": 3.654, "c": 5.818}, "sites": [["Dy", "2d", "1/3", "2/3", 0.2486], ["O", "1a", 0, 0, 0], ["O", "2d", "1/3", "2/3", 0.6453]]}}, "values": {"formation_energy_eV_per_atom": -3.859, "energy_above_hull_meV_per_atom": 44, "band_gap_eV": 4.71, "gap_is_direct": false, "least_direct_gap_eV": 5.11, "density_g_per_cm3": 9.21, "volume_Å3_per_atom": 13.45, "magnetic_order_without_4f_moments": "none", "dimensions_of_bonding": 3, "is_polar": false, "nearest_neighbours_Å": {"Dy–O": 2.2}, "neighbours": {"Dy": "7 O (3 at 2.20, 1 at 2.30 and 3 at 2.56 Å)", "O1": "6 Dy at 2.56 Å", "O2": "4 Dy (3 at 2.20 and 1 at 2.30 Å)"}, "shortest_distances_of_other_pairs_Å": {"Dy–Dy": 3.58}, "lowest_mixture_of_other_formulas": [{"formula": "Dy7O12", "space_group": "R-3", "share_of_atoms": 0.95, "formation_energy_eV_per_atom": -3.464, "structure_is_by_analogy": true}, {"formula": "Dy", "share_of_atoms": 0.05}], "energy_above_that_mixture_meV_per_atom": -569}, "measured": ["Measured on Dy2O3 (Ia-3): band gap 5.0 eV.", "Measured on Dy2O3 (Ia-3): band gap 4.9 eV.", "Measured on Dy2O3 (Ia-3): band gap 4.9 eV (optical edge).", "Measured on Dy2O3 (Mn2O3 type, Ia-3): density 8.164 g/cm³ (298 K, X-ray).", "Measured on Dy2O3 (Ia-3): density 8.16 g/cm³.", "Measured on Dy2O3 (bcc, Ia-3): density 8.15 g/cm³.", "Measured on Dy2O3 (C-type, Ia-3): formation enthalpy -1863 kJ/mol (298.15 K).", "Measured on Dy2O3 (Ia-3): formation enthalpy -446.8 kcal/mol (298 K).", "Measured on Dy2O3 (Ia-3): formation enthalpy -1865 kJ/mol (from heat of combustion of Dy metal).", "Measured on Dy2O3 (Ia-3): volume 15.01 Å³/atom (diffraction)."], "notes_on_the_results": {"notes": ["The formation energy is relative to hcp Dy (with weak ferromagnetic 5d moments in r²SCAN; another order or stacking of that metal may lie slightly lower) and O₂ molecules.", "The crystal lies 44 meV per atom above another structure of this formula, one from the Materials Project in space group Ia-3. That structure has a formation energy of −3.904 eV per atom and 14.9 Å³ per atom, and is listed with 40 atoms in its primitive cell. On its own mesh of k-points, that structure's gap is 4.5 eV in r²SCAN. The Materials Project or the COD lists a sample in that space group.", "Formation energies here have false steps from one lanthanide to the next. In our tests against measurement, and relative to La₂O₃, the sesquioxides in plain r²SCAN are bound too weakly by 0.4 eV for each Pr, 0.25 for Nd and 0.1 for Sm, and too strongly for Tb to Tm. The steps are smaller in alloys. The energy above the hull mostly cancels these steps. These calculations overstate the lanthanides' contraction. In our r²SCAN tests against measured cells, insulators' volumes were typically 2% too large with Pr or Nd and 1 to 2% too small with Dy to Tm, against 0.5% too large with Y, La or Lu.", "No moments survive from a start with parallel spins.", "The band gap is indirect, from Γ to K. The least direct gap lies at Γ."]}, "run_times": {"relaxation_and_ground_state": ["The learned potential PET-OMat, first guess at the structure, which DFT may not use (5 atoms): 10 s on 4 vCPUs (AMD EPYC).", "Our DFT code, r²SCAN single point, 2 runs (5 atoms): 4 s (196 k-points, spin-polarised) and 4 s (700 k-points) on 4 vCPUs (AMD EPYC).", "Our DFT code, r²SCAN relaxation (5 atoms, 196 k-points, 5 steps): 4 s on 4 vCPUs (AMD EPYC).", "Our DFT code, r²SCAN single point with band energies, 2 runs (5 atoms, 196 k-points): 4 s (bands at 16 k-points) and 5 s (bands at 126 k-points) on 4 vCPUs (AMD EPYC).", "Together these used 2.1 vCPU-minutes."]}}